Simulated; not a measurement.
{"formula": "Sc4NiIrCu2", "space_group": "R-3m", "property": "Bader charges", "method": {"name": "r²SCAN, with Bader's analysis of the density", "program": "our DFT code", "known_error": "In our tests on over 100 crystals, our DFT code's and VASP's mean charges of an element differed by 0.01 e in the median, and by about 0.3 e at most, in perchlorates, where our DFT code's match a calculation with all the electrons."}, "notes": ["A Bader charge is not an oxidation state: in a salt it's usually smaller, and in an alloy it also counts how the atoms share the space.", "Our own script averages the atoms' charges, and gives any maximum of the density on a bond between two like atoms of a non-metal or metalloid to those atoms.", "Electrons between the atoms, as in an electride, count as an atom's unless the density has a maximum there.", "The values leave out spin–orbit coupling."], "structure": {"cell": {"a": 4.535, "c": 22.247}, "sites": [["Sc", "6c", 0, 0, 0.1242], ["Sc", "6c", 0, 0, 0.3743], ["Ni", "3a", 0, 0, 0], ["Ir", "3b", 0, 0, 0.5], ["Cu", "6c", 0, 0, 0.2489]], "relaxed_in": "r²SCAN", "starting_structure": "a calculated one from the Alexandria database"}, "values": {"mean_charges_e": {"Sc": 1.53, "Ni": -1.62, "Ir": -2.31, "Cu": -1.1}, "mean_basin_volumes_Å3": {"Sc": 10.8, "Ni": 22.2, "Ir": 28.0, "Cu": 19.3}}, "ground_state": {"method": "r²SCAN", "program": "our DFT code", "energy_above_hull_meV_per_atom": 6, "magnetic_order": "none"}, "run_times": {"this_property": ["Our DFT code, r²SCAN single point with Bader charges (8 atoms, 864 k-points): 32 s on 4 vCPUs (AMD EPYC)."]}}